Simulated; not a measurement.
{"formula": "NaCaNpBr6", "space_group": "P-31c", "property": "Mössbauer parameters", "of": {"nucleus": "237Np"}, "method": {"name": "r²SCAN", "program": "dft", "known_error": "In our tests its isomer shifts missed 6 measured ones by 6 mm/s on average, of a range of 92."}, "notes": ["The parameters are for atoms at rest. They are calculated with harder PAW data than usual. Velocities are for the γ ray of 59.54 keV. They are calculated without the U, on the structure and in the magnetic order that r²SCAN+U gave. The coupling is eQVzz, for the ground level's tabulated quadrupole moment Q of +3886 mb (Stone, IAEA, INDC(NDS)-0833, 2021).", "The isomer shift is against NpAl₂, from the density at the nucleus by a straight line that is fitted to the measured shifts of 6 sites. So few sites, of which only one is in a metal, make the known error itself unsure. The one of Np(VI) was missed by 16 mm/s when it was left out of the fit. We haven't compared this nucleus's calculated couplings with measured ones.", "Spin–orbit coupling is left out, which can move the gradients at and beside Np. In our tests it moved some heavy elements' by next to nothing, and Bi's in Bi₂Se₃ by over half.", "The gradients are those of the magnetic state, whose order, uneven filling of the orbitals or slight distortion can give a site a gradient or an asymmetry that the structure's symmetry forbids.", "The remaining notes are on the crystal's structure and ground state.", "The ground state's moments on neptunium are the spins alone, without the orbital moments that spin–orbit coupling brings. The real moments on neptunium, and their order, may be quite different, or they may vanish.", "With spin–orbit coupling a gap in r²SCAN+U is usually too narrow, so it needn't be nearer the real one than the gap without.", "r²SCAN+U can choose the wrong magnetic order, or give one to a crystal that really has none."], "caution": "The crystal's structure or ground state is in some doubt; see the notes after the results.", "values": {"sites": {"Np": {"isomer_shift_mm_per_s": 29, "quadrupole_coupling_mm_per_s": null}}}, "structure": {"cell": {"a": 7.406, "c": 12.966}, "sites": [["Na", "2b", 0, 0, 0], ["Ca", "2c", "1/3", "2/3", 0.25], ["Np", "2d", "2/3", "1/3", 0.25], ["Br", "12i", -0.0023, 0.3438, 0.627]], "relaxed_in": "r²SCAN+U (U = 1 eV on Np)", "starting_structure": "a calculated one from the Alexandria database"}, "ground_state": {"method": "r²SCAN+U", "program": "dft", "energy_above_hull_meV_per_atom": 27, "magnetic_order": "ferromagnetic", "kind_of_order_is_decided_in_this_method": false}, "notes_on_the_results": {"notes": ["At Np the calculation gives a quadrupole coupling eQVzz of +20.75 mm/s, from Vzz = +10.6 along c and η = 0, with Vzz in 10²¹ V/m².", "No quadrupole coupling is given as a value, since the f shell may be partly filled, and this calculation can't be relied on for which of its orbitals are filled.", "No hyperfine field is given, since at Np it usually comes mostly from the 5f electrons' orbital moment, which needs spin–orbit coupling.", "The remaining notes are on the crystal's structure and ground state.", "The magnetic order is undecided, since the lowest states are too close to rank with confidence. The spins lie 7.4 Å or more apart and hardly couple, so they would be paramagnetic at all but the lowest temperatures.", "The electrons with a U may settle in several states, and this is the lowest that a search found in this cell."]}, "run_times": {"this_property": ["r²SCAN single point (18 atoms, 18 k-points, spin-polarised): 44 s on 4 vCPUs (Intel Xeon).", "r²SCAN single point (18 atoms, 75 k-points, spin-polarised): 23 s on 16 vCPUs (Intel Xeon).", "r²SCAN single point with electric field gradients (18 atoms, 75 k-points, spin-polarised, 800 eV cutoff): 85 s on 16 vCPUs (Intel Xeon).", "Together these used 32 vCPU-minutes."]}}